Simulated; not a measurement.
{"formula": "Fe2CoPt3", "space_group": "Cmmm", "property": "magnetocrystalline anisotropy and orbital moments", "method": {"name": "r²SCAN with spin–orbit coupling, in the projected form, by second variation, summed by tetrahedra", "program": "dft", "known_error": "On 20 ferromagnetic metals in our tests, given their measured structures and orders, it had the measured easy direction for 16 and the anisotropy constant within a factor of two for 10, but another order can reverse its sign. r²SCAN has no unique form for spins that can tilt. On 60 random magnets with small cells, in the DFT code but with smearing, older PAW data and coarser k-meshes, the spin–orbit part in its multicollinear form, which we trust less, differed from the projected form's by a median of 21%, and had the other sign for 6. In the projected form, second variation came within 10% of self-consistent runs for 56 of the 58 of those that had both."}, "notes": ["The anisotropy field is 2K/M, the magnetic hardness is √(K/μ₀M²), and the bound on the energy product is for a coercivity as large as that field.", "With so heavy an element, second variation can be a third off a self-consistent result.", "The anisotropy is for 0 K, and includes the dipolar energy. We haven't tested the orbital moments against measurements.", "An element's sites are numbered as they come in the structure.", "The remaining notes are on the crystal's structure and ground state.", "r²SCAN puts the magnetic metals Cr, Fe and Co too low in energy beside many of their compounds, so one that has been made can seem unstable, most of all where that element is among its competing phases.", "r²SCAN can give a metal moments that are too large, or that the real one lacks, and can choose the wrong order."], "structure": {"cell": {"a": 3.827, "b": 11.554, "c": 7.458}, "sites": [["Fe", "2a", 0, 0, 0], ["Fe", "2d", 0, 0, 0.5], ["Fe", "4i", 0, 0.3337, 0], ["Co", "4j", 0, 0.331, 0.5], ["Pt", "4l", 0, 0.5, 0.2517], ["Pt", "8n", 0, 0.1668, 0.252]], "relaxed_in": "r²SCAN", "starting_structure": "a calculated one from the Alexandria database"}, "values": {"anisotropy_constant_MJ_per_m3": 9.32, "anisotropy_energy_meV_per_magnetic_atom": 1.6, "easy_axis": "c", "direction_is_clear_of_the_k_point_error": true, "anisotropy_field_T": 17, "magnetic_hardness_parameter": 2.55, "bound_on_the_energy_product_kJ_per_m3": 358, "spin_magnetisation_T": 1.34, "orbital_moments_μB": {"spins along c": {"Fe1": 0.067, "Fe2": 0.066, "Fe3": 0.068, "Co": 0.094, "Pt1": 0.073, "Pt2": 0.074}, "spins along b": {"Fe1": 0.064, "Fe2": 0.085, "Fe3": 0.072, "Co": 0.111, "Pt1": 0.079, "Pt2": 0.082}}}, "ground_state": {"method": "r²SCAN", "program": "dft", "energy_above_hull_meV_per_atom": 24, "magnetic_order": "ferromagnetic"}, "notes_on_the_results": {"notes": ["Spin–orbit coupling is added to the collinear state by second variation. In r²SCAN the spin moments within atomic spheres are Fe1 3.28, Fe2 3.37, Fe3 3.28, Co 2.16, Pt1 0.37, Pt2 0.38 μB. The magnetic atoms are taken to be those of Fe1, Fe2, Fe3 and Co.", "The easiest direction is c. Spins along b cost 1.60 meV per magnetic atom more, and along a, the hardest, 1.63. The barrier between the first two is K = 9.32 MJ/m³, to within about 0.16 from the k-points and how they are summed.", "In meV per magnetic atom, the energy along b less that along c is made of +1.63 from spin–orbit coupling in second variation with smearing, +0.00 from removing the smearing and −0.04 from the dipolar fields between the atoms (without a sample's shape). Half the change in each element's spin–orbit energy is Fe −0.31, Co −0.20, Pt +1.98. That splits what two elements cause together equally between them, and would add up to the first part if second order were exact.", "Orbital moments are means over a site's atoms, projected on orthogonalised (Löwdin) atomic orbitals, in second variation, and positive where parallel to the atom's spin.", "The dipolar part is summed over the spin density of the run without spin–orbit coupling. It leaves out each atom's field on itself, taking an atom to be all the points that lie nearest to it. With touching spheres as the atoms, it would be −0.03 meV per magnetic atom, in place of −0.04.", "In its projected form, r²SCAN sees the spin density only along the direction that is being tested, so a tilt of the spins away from that direction has no exchange field.", "The finest k-mesh has 8,100 points. The directions' energies are summed on it by tetrahedra, which have no smearing but converge more slowly with the k-mesh. The density, the spin and orbital moments and the elements' shares have a Gaussian smearing of 0.1 eV. The PAW data and the cutoff, of 627 eV, are the defaults of the DFT code."]}, "run_times": {"this_property": ["r²SCAN single point (12 atoms, 300 k-points, spin-polarised): 2.6 min on 8 vCPUs (Intel Xeon).", "NumPy and SciPy, dipolar sum over the spin density: 7 s on 8 vCPUs (Intel Xeon).", "r²SCAN single point with force-theorem magnetic anisotropy, continued from the converged state, 2 runs (12 atoms, 300 k-points, spin-polarised): 7.1 min (2,400-point k-mesh for the non-self-consistent bands) and 13 min (8,100-point k-mesh for the non-self-consistent bands) on 8 vCPUs (Intel Xeon).", "Together these used 3.1 vCPU-hours."]}}